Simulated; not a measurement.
{"formula": "Y2Co3Si5", "space_group": "Ibam", "property": "surface energy and work function", "of": {"face": "(0 1 0)", "termination": "Si, with YCo at 1.53 Å beneath it as cut"}, "method": {"name": "r²SCAN on a slab", "program": "dft", "known_error": "In our r²SCAN tests on four faces of Fe and Ni, work functions were 0.25 to 1.0 eV too low, and Fe's mean surface energy matched measurement; other magnets' are untested."}, "notes": ["The slab was started in the crystal's magnetic order, and no other was tried at the face.", "The surface stress is rough: in our test on one face of a metal, it went from 0.8 to 1.9 N/m with the mesh and the thickness.", "The moments are sizes, for each element's outermost atoms, however deep those lie. Each is within a sphere whose radius is about 0.4 of its atom's shortest bond, so a change in that bond at the face changes the value by that alone.", "The cut isn't flat, but goes round some atoms.", "The cut breaks 22.9 Y–Si (3.06 to 3.07 Å), 15.3 Si–Si (2.48 Å), 7.6 Co–Si (2.56 Å) and 7.6 Y–Co (2.97 Å) bonds per nm², for the two new faces together.", "The slab is bare and stoichiometric. A learned potential (PET-OMat) chose its cut and starting positions, from which r²SCAN relaxed it, with its middle held. A reconstruction may have been missed, and no other thickness was tried.", "The remaining notes are on the crystal's structure and ground state.", "r²SCAN can give a metal moments that are too large, or that the real one lacks, and can choose the wrong order."], "structure": {"cell": {"a": 9.453, "b": 11.221, "c": 5.534}, "sites": [["Y", "8j", 0.2344, 0.3666, 0], ["Co", "4a", 0, 0, 0.25], ["Co", "8j", 0.1089, 0.6376, 0], ["Si", "4b", 0.5, 0, 0.25], ["Si", "8g", 0, 0.2284, 0.25], ["Si", "8j", 0.1564, 0.1009, 0]], "relaxed_in": "r²SCAN", "starting_structure": "a calculated one from the Materials Project", "slab": {"atoms": 40, "thickness_A": 11.2, "surface_cell": {"a": 5.53, "b": 9.45, "gamma": 90.0}}}, "values": {"surface_energy_J_per_m2": 1.52, "work_function_eV": 3.9, "tensile_surface_stress_averaged_over_directions_N_per_m": 1.1, "outer_atoms_move_out_from_slab_middle_A": {"Si": -0.43}, "moment_within_spheres_of_topmost_atoms_μB": {"Co": 0.13}, "their_moment_within_spheres_in_the_crystal_μB": {"Co": 0.03}}, "ground_state": {"method": "r²SCAN", "program": "dft", "energy_above_hull_meV_per_atom": 0, "magnetic_order": "ferromagnetic"}, "run_times": {"this_property": ["The learned potential PET-OMat, first guess at the structure, which DFT may not use (20 atoms): 14 s on 4 vCPUs (AMD EPYC).", "The learned potential PET-OMat, screening and relaxations of candidate slabs, 4 runs: from 9 s (at most 96 atoms) to 6.5 min (at most 96 atoms, 12 faces) on 16 vCPUs (AMD EPYC), summing to 11 min.", "r²SCAN relaxation in a fixed cell, 5 runs (spin-polarised, cell with vacuum): from 72 s (40 atoms, 28 k-points, 4 steps) to 13 min (80 atoms, 20 k-points, 6 steps) on 16 vCPUs (AMD EPYC), summing to 30 min.", "r²SCAN single point, 8 runs (spin-polarised): from 82 s (20 atoms, 720 k-points) to 9.6 min (120 atoms, 24 k-points, cell with vacuum) on 16 vCPUs (AMD EPYC), summing to 35 min.", "Together these used 20 vCPU-hours.", "These runs were for 4 cuts of its faces together."]}}